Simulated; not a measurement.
{"formula": "LaSc2Mg", "space_group": "P4mm", "property": "magnetic ground state among collinear orders", "method": {"name": "r²SCAN", "program": "dft", "known_error": "On metals with no moment on V to Ni or in an f shell in our tests, it told rightly whether a magnet has a net moment or is an antiferromagnet in 4 of 7, gave moments to 7 of 18 that have no magnetic order, and made weak magnets' moments several times too large. Its competing phases and elements may have used any of our builds. Put on one zero, their energies agreed within 0.13 meV per atom in nine of ten, but about one magnetic run in fifty ended in another state."}, "notes": ["The moments are spins alone, and a site's is that within a sphere whose radius is about 0.4 of its atom's shortest bond.", "A label such as Sc1 counts that element's sites, in the structure's order.", "r²SCAN can give a metal moments that are too large, or that the real one lacks, and can choose the wrong order."], "caution": "Some of these results are doubtful; see the notes after them.", "structure": {"cell": {"a": 3.439, "c": 9.383}, "sites": [["La", "1a", 0, 0, 0], ["Sc", "1a", 0, 0, 0.4919], ["Sc", "1b", 0.5, 0.5, 0.717], ["Mg", "1b", 0.5, 0.5, 0.2702]], "relaxed_in": "r²SCAN", "starting_structure": "a calculated one from the Alexandria database"}, "values": {"magnetic_order": "ferromagnetic", "kind_of_order_is_decided_in_this_method": false, "net_moment_μB_per_formula_unit": 1.53, "magnetisation_T": 0.16, "site_moments_μB": {"La": 0.1, "Sc1": 0.4, "Sc2": 0.5}, "spin_polarisation_at_fermi_level_percent": -10, "list_of_orders": [{"order": "parallel spins", "energy_meV_per_magnetic_atom": 0}, {"order": "spins opposed in none of the Sc1–Sc2 pairs at 3.22 Å, none of the Sc1–Sc1 pairs at 3.44 Å and all of the Sc1–Sc2 pairs at 7.67 Å", "energy_meV_per_magnetic_atom": 3.8}, {"order": "spins opposed in half of the Sc1–Sc1 pairs at 3.44 Å (0.2 μB on only half of the Sc)", "energy_meV_per_magnetic_atom": 27}]}, "ground_state": {"method": "r²SCAN", "program": "dft", "energy_above_hull_meV_per_atom": 72}, "notes_on_the_results": {"notes": ["By their coarse meshes of k-points, the list's energies can be several meV off.", "The polarisation is averaged over about 0.1 eV, and is negative since it favours the minority spin.", "The magnetic order is undecided, since the lowest states are too close to rank with confidence. One of them has opposed spins and no net moment, and the values are for another.", "This is the lowest state found from 11 collinear starts. The list's distances and energies, per Sc, are from rougher runs with fewer k-points, on the structure relaxed from parallel spins. With the two compared states relaxed and with the full k-points, the best other state lies 1.7 meV per Sc higher. The list leaves out further states, from +33 up."]}}